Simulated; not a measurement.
{"formula": "Ba2MnGaTe5", "space_group": "Cmc2_1", "property": "orbital make-up of the electronic states", "method": {"name": "r²SCAN+rVV10, with Löwdin's projections of the states", "program": "our DFT code", "known_error": "In our tests on 61 crystals, our DFT code and VASP agreed within 0.05 eV on a centre and 1 point on a share nine times in ten, but another choice of orbitals often changes a share by 10 to 60% of itself, and typically moves a centre by 0.1 eV, or by 0.3 for an early metal's d and 0.7 for a metal's p."}, "notes": ["Our DFT code projects the states on free atoms' orbitals, made orthogonal by Löwdin's method, and our own script averages over energy, so counts and shares are approximate.", "A shell's centre is the mean energy of the middle 80% of its filled states, over all its element's atoms, and its marks are the means around their 10% and 90% points. Its count includes its share of the bonds, so a formally empty shell has one too.", "Energies are from the Fermi level, and states are counted down to −12 eV, or −17 for Ba 5p, Ga 4s, Ga 4p, Te 5s and Te 5p. A shell may have gaps between its marks, so its centre is a mean and needn't be a level. Weight in a distant band can pull a mark far out, and the centre too.", "Densities of states are of both spins, and are converged to about 5%, except beside narrow peaks and in dips. Those at the Fermi level are averaged over about 0.1 eV, so beside a steep edge they take in its tail.", "The rest of the states lies in shells that aren't named, such as most elements' outer s, or in no orbital, as between the atoms. Most metals' empty p shells aren't projected on, so their neighbours' counts and shares take in part of that weight.", "The empty d shell of Ba is projected on for the shares, and not for the counts.", "The d shell of Ba is wide enough to take in part of the neighbours' states, so its weight at the Fermi level can be too high.", "These states are calculated without spin–orbit coupling, which would split Ba 5p and Te 5p.", "The remaining notes are on the crystal's structure and ground state.", "r²SCAN+rVV10 can give a metal moments that are too large, or that the real one lacks, and can choose the wrong order."], "caution": "The crystal's structure or ground state is in some doubt; see the notes after the results.", "values": {"filled_shells": {"Ba 5p": {"electrons_per_atom": 6.0, "centre_eV": -13.05, "lower_mark_eV": -13.3, "upper_mark_eV": -12.4}, "Mn 3d": {"electrons_per_atom": 5.4, "centre_eV": -3.3, "lower_mark_eV": -4.0, "upper_mark_eV": -1.5}, "Ga 4s": {"electrons_per_atom": 1.2, "centre_eV": -6.84, "lower_mark_eV": -11.5, "upper_mark_eV": -4.2}, "Ga 4p": {"electrons_per_atom": 1.9, "centre_eV": null, "lower_mark_eV": null, "upper_mark_eV": -1.5}, "Te 5s": {"electrons_per_atom": 1.8, "centre_eV": -10.49, "lower_mark_eV": -11.8, "upper_mark_eV": -8.2}, "Te 5p": {"electrons_per_atom": 4.8, "centre_eV": -1.93, "lower_mark_eV": -4.1, "upper_mark_eV": -0.6}}, "states_at_the_fermi_level_per_eV_per_atom": 0.21, "mean_states_per_eV_per_atom_in_ranges_from_the_fermi_level": {"−1.5 to 0 eV": 0.87, "−0.3 to 0 eV": 0.36, "0 to 0.3 eV": 0.17, "0 to 1.5 eV": 0.088}, "shares_at_the_fermi_level_percent": {"Te 5p": 80, "Mn 3d": 9, "Ba 5d": 6, "Te 5s": 2, "Ga 4p": 1, "the rest": 3}, "states_at_the_fermi_level_per_eV_per_atom_of_its_element": {"Ba 5d": 0.053, "Mn 3d": 0.17, "Ga 4s": 0.002, "Ga 4p": 0.016, "Te 5s": 0.006, "Te 5p": 0.3}}, "structure": {"cell": {"a": 4.331, "b": 21.136, "c": 13.38}, "sites": [["Ba", "4a", 0, 0.1201, 0], ["Ba", "4a", 0, 0.1174, 0.3811], ["Mn", "4a", 0, 0.224, 0.6564], ["Ga", "4a", 0, 0.435, 0.2329], ["Te", "4a", 0, 0.0394, 0.6254], ["Te", "4a", 0, 0.2852, 0.0228], ["Te", "4a", 0, 0.3111, 0.2832], ["Te", "4a", 0, 0.3509, 0.6901], ["Te", "4a", 0, 0.4909, 0.4044]], "relaxed_in": "r²SCAN+rVV10", "starting_structure": "a calculated one from the Alexandria database"}, "ground_state": {"method": "r²SCAN+rVV10", "program": "our DFT code", "energy_above_hull_meV_per_atom": 69, "magnetic_order": "ferromagnetic", "kind_of_order_is_decided_in_this_method": false}, "notes_on_the_results": {"notes": ["Part of Ga 4p lies far down, among the s bands, which pull its lower mark down to −10.9 eV, and can pull its centre too, which comes out at −4.68 eV, so neither is given as a value.", "Within 1.5 eV of the Fermi level the density of states, per eV and atom and averaged over about 0.1 eV, is highest (1.35) at −1.20 eV. It stays above half of that from −2.58 to −0.43 eV, which reaches beyond those 1.5 eV. Unaveraged, it is under 0.002, as in a gap or a very light band, from about +0.53 to +0.98 eV.", "The remaining notes are on the crystal's structure and ground state.", "The crystal's relaxation moved far from the starting structure.", "The magnetic order is undecided, since the lowest states are too close to rank with confidence."]}, "run_times": {"this_property": ["Our DFT code, r²SCAN+rVV10 single point with density of states, 2 runs (18 atoms, 243 k-points, 1,280-point k-mesh for the density of states, spin-polarised): 12 to 13 min each on 16 vCPUs (AMD EPYC).", "Of these, the runs added for the analysis of the shells (methods run: r²SCAN+rVV10) used 3.2 vCPU-hours.", "Of these, the runs added for the analysis of the Fermi level (methods run: r²SCAN+rVV10) used 3.4 vCPU-hours.", "A calculation may also rest on runs that weren't added for it."]}}